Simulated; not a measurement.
{"formula": "ZnGa12Al6", "space_group": "R-3", "property": "relaxed structure and formation energy", "method": {"name": "r²SCAN", "program": "dft", "known_error": "On alloys and other crystals with few anions or none in our tests, it missed measured formation enthalpies by 0.05 eV per atom and volumes by 1.5% on average. Its competing phases and elements may have used any of our builds. Put on one zero, their energies agreed within 0.13 meV per atom in nine of ten, but about one magnetic run in fifty ended in another state."}, "notes": ["The hull is built from a list of measured and predicted phases of these elements, in the same method. Most of those were relaxed by a learned potential and then loosely by DFT, which in a few left the potential's cell as it was.", "The states at the Fermi level are averaged over about 0.1 eV.", "A label such as Ga1 counts that element's sites, in the structure's order.", "The formation energy is relative to hcp Zn, α-Ga and fcc Al.", "Our list of phases has no other structure of this formula, so none was compared."], "values": {"formation_energy_eV_per_atom": 0.119, "energy_above_hull_meV_per_atom": 119, "cohesive_energy_eV_per_atom": 2.89, "band_gap_eV": 0.0, "states_at_fermi_level_per_eV_per_atom": 0.34, "unenhanced_sommerfeld_coefficient_mJ_per_K2_per_mol_of_atoms": 0.81, "density_g_per_cm3": 5.23, "volume_Å3_per_atom": 17.78, "magnetic_order": "none", "dimensions_of_bonding": 3, "is_polar": false, "nearest_neighbours_Å": {"Ga–Al": 2.66, "Zn–Al": 2.77}, "neighbours": {"Zn": "6 Al at 2.77 Å and 6 Ga at 2.79 Å", "Ga1": "4 Al at 2.66 to 2.97 Å and 5 Ga at 2.71 to 3.03 Å", "Ga2": "3 Al (1 at 2.67, 1 at 2.79 and 1 at 2.84 Å), 6 Ga at 2.71 to 3.03 Å and 1 Zn at 2.79 Å", "Al": "7 Ga at 2.66 to 2.97 Å, 1 Zn at 2.77 Å and 2 Al at 2.82 Å"}, "lowest_mixture_of_other_formulas": [{"formula": "Ga", "share_of_atoms": 0.632}, {"formula": "Al", "share_of_atoms": 0.316}, {"formula": "Zn", "share_of_atoms": 0.053}], "energy_above_that_mixture_meV_per_atom": 119}, "structure": {"cell": {"a": 11.612, "c": 8.68}, "sites": [["Zn", "3a", 0, 0, 0], ["Ga", "18f", 0.0133, 0.2323, 0.438], ["Ga", "18f", 0.0662, 0.5908, 0.6316], ["Al", "18f", 0.0056, 0.8627, 0.2581]], "relaxed_in": "r²SCAN", "before_relaxation": {"source": "a calculated one from the Alexandria database", "space_group": "R-3", "cell": {"a": 11.743, "c": 8.845}, "sites": [["Zn", "3a", 0, 0, 0], ["Ga", "18f", 0.0089, 0.2317, 0.4402], ["Ga", "18f", 0.0658, 0.5875, 0.6267], ["Al", "18f", 0.0116, 0.8661, 0.2561]]}}, "notes_on_the_results": {"notes": ["DFT reaches this structure both by itself and after a learned potential has taken the relaxation's first steps. No distortion of lower symmetry was looked for, except any that an order of spins or orbitals brings, so the crystal may be unstable against one.", "No moments survive from a start with parallel spins."]}, "run_times": {"relaxation_and_ground_state": ["The learned potential PET-MAD, first guess at the structure, which DFT may not use (19 atoms): 19 s on 4 vCPUs (Intel Xeon).", "r²SCAN single point, 3 runs (19 atoms): from 15 s (100 k-points, light settings) to 21 s (3×3×3 k-mesh, spin-polarised) on 4 vCPUs (Intel Xeon), summing to 52 s.", "r²SCAN single point, 2 runs (19 atoms): 11 s (100 k-points, spin-polarised, light settings) and 15 s (7×7×7 k-mesh) on 16 vCPUs (Intel Xeon).", "r²SCAN relaxation, 3 runs (19 atoms): from 9 s (54 k-points, 5 steps) to 20 s (5×5×5 k-mesh, 10 steps) on 16 vCPUs (Intel Xeon), summing to 41 s.", "r²SCAN single point with band energies (19 atoms, 162 k-points, bands at 149 k-points): 23 s on 16 vCPUs (Intel Xeon).", "Together these used 29 vCPU-minutes."]}}